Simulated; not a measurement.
{"formula": "YAgTeSe", "space_group": "P2_1", "property": "second-order optical susceptibility", "method": {"name": "r²SCAN perturbation theory to third order, for the electrons at low frequency with the ions held, on the structure from r²SCAN+rVV10", "program": "The DFT code, with our own scripts for the figures over directions", "known_error": "In our tests on CdTe, ZnGeP₂, GaAs and ZnO, whose gaps in r²SCAN are under 1.5 eV, the largest entries were 1.2, 1.2, 1.35 and 3.2 times those measured with infrared light (ZnO's by Zu et al., arXiv:2304.14532), and a smaller entry was far rougher."}, "notes": ["The response has local fields but no excitons, and keeps r²SCAN's own gap, which is about 1.1 eV on its k-mesh, though a mesh can miss the band edges.", "d is half of χ⁽²⁾, in Voigt's notation with x along a, y along b and z normal to both. Symmetry, and Kleinman's at low frequency, gives the entries that aren't listed, and all change sign in the inverted crystal.", "A powder's d is Kurtz and Perry's root mean square over orientations, which ignores phase matching. The largest d is a size, without its sign.", "The values leave out spin–orbit coupling.", "The remaining notes are on the crystal's structure and ground state.", "r²SCAN+rVV10 puts Cu's and Ag's filled d levels too high, so such a compound's gap is typically 0.6 to 1.1 eV too narrow, and can close."], "values": {"powder_d_pm_per_V": 26.1, "largest_d_with_pump_and_harmonic_polarised_alike_pm_per_V": 51.5, "light_polarised_for_that_d": "along b", "d_pm_per_V": {"d22": -51.5, "d16": 19.7, "d23": -15.6, "d14": 2.12}, "refractive_indices_for_light_polarised": {"at θ = 88° from z and φ = 180° from x": 2.912, "at θ = 2° from z and φ = 0° from x": 3.023, "along b": 3.051}, "miller_ratio_pm_per_V": 0.052}, "structure": {"cell": {"a": 4.435, "b": 6.944, "c": 6.935, "beta": 91.11}, "sites": [["Ag", "2a", 0.0024, 0, 0.2471], ["Y", "2a", 0.2107, 0.4832, 0.2757], ["Te", "2a", 0.2921, 0.1963, 0.9476], ["Se", "2a", 0.2717, 0.7889, 0.546]], "relaxed_in": "r²SCAN+rVV10", "starting_structure": "a calculated one from the Open Quantum Materials Database"}, "ground_state": {"method": "r²SCAN+rVV10", "program": "dft", "energy_above_hull_meV_per_atom": 48, "magnetic_order": "none"}, "notes_on_the_results": {"notes": ["Miller's ratio is the powder's d over the cube of the mean linear susceptibility. The run bounds its own numerical error at 0.07 pm/V in an entry of d."]}, "run_times": {"this_property": ["r²SCAN DFPT Raman tensors and χ⁽²⁾ with their ground state (8 atoms, 80 k-points, 539-point k-mesh for the density and further k-points of its own for the field's response): 10 min on 16 vCPUs (AMD EPYC)."]}}